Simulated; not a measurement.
{"formula": "KLiRuF6", "space_group": "P312", "property": "orbital make-up of the electronic states", "method": {"name": "r²SCAN, with Löwdin's projections of the states", "program": "our DFT code", "known_error": "In our tests on 61 crystals, our DFT code and VASP agreed within 0.05 eV on a centre and 1 point on a share nine times in ten, but another choice of orbitals often changes a share by 10 to 60% of itself, and typically moves a centre by 0.1 eV, or by 0.3 for an early metal's d and 0.7 for a metal's p."}, "notes": ["Our DFT code projects the states on free atoms' orbitals, made orthogonal by Löwdin's method, and our own script averages over energy, so counts and shares are approximate.", "A shell's centre is the mean energy of the middle 80% of its filled states, over all its element's atoms, and its marks are the means around their 10% and 90% points. Its count includes its share of the bonds, so a formally empty shell has one too.", "What a shell has below the lowest energy that is counted, as in the 2s bands of N, O and F, is left out, so its count can be short.", "Energies are from the valence-band top, and states are counted down to −12 eV, or −17 for K 3p. A shell may have gaps between its marks, so its centre is a mean and needn't be a level. Weight in a distant band can pull a mark far out, and the centre too.", "The shares of the highest filled and the lowest empty state are means over any states that are degenerate with them. Those within 0.3 eV can differ, since a flatter band nearby can outweigh that state.", "The rest of the states lies in shells that aren't named, such as most elements' outer s, or in no orbital, as between the atoms. Most metals' empty p shells aren't projected on, so their neighbours' counts and shares take in part of that weight.", "The remaining notes are on the crystal's structure and ground state.", "r²SCAN can choose the wrong magnetic order, or give one to a crystal that really has none."], "caution": "The crystal's structure or ground state is in some doubt; see the notes after the results.", "values": {"filled_shells": {"K 3p": {"electrons_per_atom": 6.0, "centre_eV": -12.13, "lower_mark_eV": -12.2, "upper_mark_eV": -12.1}, "Ru 4d": {"electrons_per_atom": 5.6, "centre_eV": -4.12, "lower_mark_eV": -7.1, "upper_mark_eV": -0.3}, "F 2p": {"electrons_per_atom": 5.6, "centre_eV": -4.82, "lower_mark_eV": -6.7, "upper_mark_eV": -3.5}}, "shares_within_0.3_eV_of_the_valence_band_top_percent": {"Ru 4d": 72, "F 2p": 26, "the rest": 2}, "shares_within_0.3_eV_of_the_conduction_band_bottom_percent": {"Ru 4d": 75, "F 2p": 23, "the rest": 2}, "shares_of_the_highest_filled_state_percent": {"Ru 4d": 72, "F 2p": 27, "the rest": 1}, "shares_of_the_lowest_empty_state_percent": {"Ru 4d": 75, "F 2p": 23, "the rest": 2}, "other_spins_edge_below_the_valence_band_top_eV": 0.75, "other_spins_edge_above_the_conduction_band_bottom_eV": 1.8, "top_and_bottom_have_opposite_spins": false}, "structure": {"cell": {"a": 5.243, "c": 5.748}, "sites": [["K", "1a", 0, 0, 0], ["Li", "1d", "1/3", "2/3", 0.5], ["Ru", "1f", "2/3", "1/3", 0.5], ["F", "6l", 0.373, 0.014, 0.6844]], "relaxed_in": "r²SCAN", "starting_structure": "a calculated one from the Alexandria database"}, "ground_state": {"method": "r²SCAN", "program": "our DFT code", "energy_above_hull_meV_per_atom": 20, "magnetic_order": "ferromagnetic", "kind_of_order_is_decided_in_this_method": false}, "notes_on_the_results": {"notes": ["The highest energy at which K 3p holds most of the states is −12.03 eV, and the next band begins 4.65 eV above that.", "The remaining notes are on the crystal's structure and ground state.", "The magnetic order is undecided, since the lowest states are too close to rank with confidence.", "Without a U, the gap in r²SCAN of a compound with moments on an open d shell can be several times too narrow.", "The ground state leaves out spin–orbit coupling, which is strong on Ru, and can change or remove the moments, and with them the order and any gap."]}, "run_times": {"this_property": ["Our DFT code, r²SCAN single point with density of states (9 atoms, 245 k-points, 1,440-point k-mesh for the density of states, spin-polarised): 32 s on 16 vCPUs (Intel Xeon)."]}}